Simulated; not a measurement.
{"formula": "TbB3O6", "space_group": "Pbcn", "property": "band gap under pressure", "method": {"name": "r²SCAN, from cells of slightly less and more volume with the shape and atoms relaxed, at 0 K", "program": "our DFT code", "known_error": "In our tests of r²SCAN on nine mostly stiff crystals without moments, the gap's dE/d ln V was on average 1.0 eV from the measured one and its dE/dP 7 meV per GPa, though a soft crystal's error per GPa can be many times that; none of those tests used our PAW files with 4f in the core."}, "notes": ["With 4f held in the core, the band edges are those of the other electrons, and the real crystal may have a 4f level between them.", "The remaining notes are on the crystal's structure and ground state.", "A real form can lie above another if it is made at high pressure or temperature. DFT can also misrank two forms, as r²SCAN puts rutile above anatase, and hcp Co above bcc.", "Tb is calculated as trivalent, with its 4f electrons held in the core, so their moment and levels are left out. Its PAW file is pslibrary's, regenerated with an added f projector that was set by agreement with VASP.", "Tb's filled 4f level can really lie above the anions' bands, and narrow the gap greatly.", "The gap in r²SCAN is usually too narrow, unless a real 4f level lies inside it."], "caution": "Some of these results are doubtful; see the notes after them.", "values": {"gap_slope_with_pressure_meV_per_GPa": 87.2, "gap_slope_with_log_volume_eV": -11.0, "least_direct_gap_slope_with_log_volume_eV": null, "hydrostatic_bulk_modulus_GPa": 126}, "structure": {"cell": {"a": 8.268, "b": 6.089, "c": 7.761}, "sites": [["Tb", "4c", 0, 0.0091, 0.25], ["B", "4c", 0, 0.5118, 0.25], ["B", "8d", 0.1841, 0.3829, 0.5061], ["O", "8d", 0.0811, 0.3586, 0.3663], ["O", "8d", 0.1162, 0.3398, 0.6679], ["O", "8d", 0.1607, 0.0605, 0.9933]], "relaxed_in": "r²SCAN", "starting_structure": "a calculated one from the Materials Project"}, "ground_state": {"method": "r²SCAN", "program": "our DFT code", "energy_above_hull_meV_per_atom": 26, "band_gap_eV": 5.97, "magnetic_order_without_4f_moments": "none"}, "notes_on_the_results": {"notes": ["With 2% less and more volume (steps of 0.02 in ln V), and the shape and atoms relaxed, the pressure changes by +2.60 and −2.43 GPa, which is a bulk modulus of 126 GPa. Each 1% of volume changes a by 0.41%, b by 0.40% and c by 0.19%.", "The r²SCAN gap changes by +214 meV when squeezed and by −225 meV when stretched, so dE/d ln V is −10.98 eV and dE/dP is 87.2 meV per GPa.", "The least direct gap changes by +183 meV when squeezed and by −237 meV when stretched. Those make no single slope. The squeezed side alone gives a dE/d ln V of −9.14 eV and the stretched side −11.87, and neither counts as a result.", "Its elastic constants didn't settle whether the structure is mechanically stable, and these results are for it with its symmetry kept.", "The remaining notes are on the crystal's structure and ground state.", "The crystal lies 26 meV per atom above another structure of this formula, one from the Materials Project in space group Pnma."]}, "run_times": {"this_property": ["Our DFT code, r²SCAN relaxation in a fixed cell, 6 runs (40 atoms, 96 k-points): from 13 s (2 steps) to 1.9 min (6 steps) on 16 vCPUs, summing to 4.3 min.", "Our DFT code, r²SCAN single point with band energies, 3 runs (40 atoms, 24 k-points, bands at 33 k-points): 12 to 18 s each on 16 vCPUs (Intel Xeon), summing to 47 s.", "Together these used 82 vCPU-minutes."]}}